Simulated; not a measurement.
{"formula": "Ca3Ag3Al", "space_group": "C2/m", "property": "surface energy and work function", "of": {"face": "(1 0 0)", "termination": "CaAl, with Ag at 1.17 Å beneath it as cut"}, "method": {"name": "r²SCAN on a slab", "program": "dft", "known_error": "In our r²SCAN tests, work functions were 0.2 eV too low on average and up to 0.7 (37 faces of 16 crystals), and five elements' mean surface energies within 21% of measurement; compounds' are untested."}, "notes": ["The surface stress is rough: in our test on one face of a metal, it went from 0.8 to 1.9 N/m with the mesh and the thickness.", "The cut parts a slightly buckled plane of atoms, and a face that ends in the whole plane can have very different values.", "The cut breaks 15.1 Ca–Ca (3.88 to 3.99 Å), 9.0 Ca–Ag (3.17 to 3.33 Å), 6.0 Ag–Al (2.59 Å) and 6.0 Ca–Al (3.35 to 3.36 Å) bonds per nm², for the two new faces together.", "The slab is bare and stoichiometric. A learned potential (PET-OMat) chose its cut and starting positions, from which r²SCAN relaxed it. A reconstruction may have been missed, and no other thickness was tried."], "values": {"surface_energy_J_per_m2": 0.84, "work_function_eV": 3.12, "tensile_surface_stress_averaged_over_directions_N_per_m": 0.5, "outer_atoms_move_out_from_slab_middle_A": {"Al": -0.07, "Ca": -0.1}}, "structure": {"cell": {"a": 11.355, "b": 4.405, "c": 15.071, "beta": 109.89}, "sites": [["Ca", "4i", 0.0234, 0, 0.3838], ["Ca", "4i", 0.1059, 0, 0.9212], ["Ca", "4i", 0.2454, 0, 0.2336], ["Ag", "4i", 0.3662, 0, 0.4567], ["Ag", "4i", 0.3914, 0, 0.9213], ["Ag", "4i", 0.4578, 0, 0.7582], ["Al", "4i", 0.2594, 0, 0.5921]], "relaxed_in": "r²SCAN", "starting_structure": "a calculated one from the Alexandria database", "slab": {"atoms": 28, "thickness_A": 10.7, "surface_cell": {"a": 4.41, "b": 15.07, "gamma": 90.0}}}, "ground_state": {"method": "r²SCAN", "program": "dft", "energy_above_hull_meV_per_atom": 33, "magnetic_order": "none"}, "notes_on_the_results": {"notes": ["Another cut of this face gives 0.77 J/m²."]}, "run_times": {"this_property": ["The learned potential PET-OMat, first guess at the structure, which DFT may not use (14 atoms): 11 s on 4 vCPUs (AMD EPYC).", "The learned potential PET-OMat, screening and relaxations of candidate slabs, 3 runs (at most 112 atoms): from 31 s (1 face) to 6.5 min (16 faces) on 16 vCPUs (AMD EPYC), summing to 8.5 min.", "r²SCAN relaxation in a fixed cell, 4 runs (cell with vacuum): from 63 s (14 atoms, 81 k-points, 3 steps) to 2.5 min (28 atoms, 27 k-points, 3 steps) on 16 vCPUs, summing to 7.5 min.", "r²SCAN single point, 7 runs: from 33 s (14 atoms, 676 k-points) to 1.8 min (14 atoms, 845 k-points) on 16 vCPUs (AMD EPYC), summing to 9.0 min.", "Together these used 6.7 vCPU-hours.", "These runs were for 4 cuts of its faces together."]}}